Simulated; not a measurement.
{"formula": "Rb3AcSb2Se6", "space_group": "C2/m", "property": "Mössbauer parameters", "of": {"nucleus": "121Sb"}, "method": {"name": "r²SCAN+rVV10", "program": "dft", "known_error": "In our tests its isomer shifts missed 16 measured ones by 0.5 mm/s on average, and its quadrupole couplings missed 83 measured ones of various elements, three of them Sb's, by 10% in the median."}, "notes": ["The parameters are for atoms at rest. Velocities are for the γ ray of 37.13 keV. The coupling is eQVzz, for the ground level's tabulated quadrupole moment Q of −543 mb (Stone, IAEA, INDC(NDS)-0833, 2021).", "The isomer shift is against InSb, from the density at the nucleus by a straight line that is fitted to the measured shifts of 16 sites. In our tests that line put InSb itself at +0.47 mm/s, and not at zero. How well it ranks similar crystals hasn't been tested.", "Spin–orbit coupling is left out, which can move the gradients at and beside Sb. In our tests it moved some heavy elements' by next to nothing, and Bi's in Bi₂Se₃ by over half.", "The remaining notes are on the crystal's structure and ground state.", "The gap in r²SCAN+rVV10 is typically 20 to 30% too narrow, by our tests."], "structure": {"cell": {"a": 7.508, "b": 13.006, "c": 8.325, "beta": 107.57}, "sites": [["Rb", "2a", 0, 0, 0], ["Rb", "4g", 0, 0.3366, 0], ["Ac", "2d", 0, 0.5, 0.5], ["Sb", "4h", 0, 0.1671, 0.5], ["Se", "4i", 0.2162, 0, 0.7026], ["Se", "8j", 0.244, 0.3242, 0.7038]], "relaxed_in": "r²SCAN+rVV10", "starting_structure": "a calculated one from the Alexandria database"}, "values": {"sites": {"Sb": {"isomer_shift_mm_per_s": -8.37, "quadrupole_coupling_mm_per_s": 0.56, "Vzz_1e21_V_per_m2": -1.28, "asymmetry": 0.02, "Vzz_axis": "at 56° to its shortest bond (to Se)"}}}, "ground_state": {"method": "r²SCAN+rVV10", "program": "dft", "energy_above_hull_meV_per_atom": 38, "magnetic_order": "none"}, "notes_on_the_results": {"notes": ["By Löwdin's projections, Sb's valence shell holds 1.95 s and 2.32 p electrons, of which the p orbital along the axis of Vzz holds 0.79 electrons, and the two across it 0.77 each on average. These counts move charge from anions to cations, so they compare only between sites with like neighbours, and to about 0.03 electron. In our tests an imbalance of under 0.2 electron followed the gradient poorly. In a few test crystals an s electron was worth about −19 mm/s of shift, and a p electron +1."]}, "run_times": {"this_property": ["r²SCAN+rVV10 single point with electric field gradients (12 atoms, 100 k-points): 25 s on 16 vCPUs (Intel Xeon).", "r²SCAN+rVV10 single point (12 atoms, 100 k-points): 13 s on 16 vCPUs (AMD EPYC).", "Together these used 10 vCPU-minutes."]}}